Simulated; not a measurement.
{"compound": "Li2(C11H26N3)2", "formula": "C22H52Li2N6", "g_per_mol": 414.6, "ligands_with_charges_guessed_from_their_bond_lengths": {"C11H26N3": "CN(C)CCN(C)CC[N-]C(C)(C)C, bound by 2 N to 2 metal atoms"}, "crystal": "The start is a measured structure (at 150 K, Chrzanowski et al., 2007, doi:10.1107/S1600536807006587; COD 2212647). Some of its sites were disordered, and only one of each was kept. As it's used here, it's in P2_1/c and is made of molecules, with 4 C22H52Li2N6 in a primitive cell.", "method": "Plane-wave PAW DFT in VASP 6.6.1, at 520 eV, without spin–orbit coupling. rev-vdW-DF2 relaxed the crystal, with its cell and in its starting symmetry unless a mode at Γ proved clearly unstable, and the free molecule. r²SCAN-D4, r²SCAN+rVV10 and, in all but the dearest crystals, PBE0-D4 are single points on those structures. The compound is taken to stay this crystal and to evaporate whole: melting, other crystal forms, the loss of a ligand and decomposition weren't calculated, so a value doesn't show that it can be sublimed. Each molecule is in a cube that keeps it over 9 Å from its images, with a dipole correction. The crystal's k-mesh is 2×1×1 for its energies, in a primitive cell of 9.5×15.2×20.0 Å, and repeats over at least 10.5 Å for its relaxation. PBE0's exact exchange is cut off at 7 Å in both phases. No other size of molecule was tried in the vapour. Its vibrations weren't calculated, so it has no vapour pressure, and the crystal's stability is untested.", "known_errors": ["In a check against measurements, rev-vdW-DF2 met our marks for enthalpies and temperatures, but missed our mark for changes between like compounds. They're mostly halides, carbonyls, cyclopentadienyls and β-diketonates, with no amide or alkoxide. Some vibrations, single points and gases' shapes were redone after its first scores.", "On 69 measured crystals the enthalpy's mean error was 13% in rev-vdW-DF2, 13% in r²SCAN-D4, 19% in r²SCAN+rVV10 and 11% in PBE0-D4, with biases of +8%, +3%, +17% and +3%. Part of that is the measurements', as two of one compound differ by 13% on average, in the 39 that have several. In rev-vdW-DF2 the change between 92 like pairs was off by 14 kJ/mol (81% of its mean size), with the right sign in 40 of the 53 changes of 10 kJ/mol or more.", "On 29, the kelvins at which a measured pressure is reached were off by 8%, 12%, 8% and 12%, in that order of methods, and the pressures by a mean 1.0, 1.6, 1.0 and 1.7 powers of ten. For the 16 metal-organics, hypothetical packings included, log10 of the calculated pressure over the measured one averaged +1.2, +1.9, +0.1 and +2.4, and 9 M(acac)3's entropies of sublimation were 12 to 20% too high, which r²SCAN+rVV10's high enthalpies offset.", "Hypothetical packings were off by 24% in 25 enthalpies and 15% in 6 temperatures, in rev-vdW-DF2. The worst temperature, ZrBr4's, was off by -44%.", "A second DFT program, our DFT code, repeated 44 early crystals' static energies on the same structures. It differed by a mean 1.5% in r²SCAN+rVV10, but was always lower in rev-vdW-DF2: by 4 to 7% for compounds with carbon, and by up to 18% for halides.", "In small crystals, 680 eV (six tested) or finer grids (five) moved the static energies by 0.6% at most. Another 3 Å on the least vacuum and the mesh's least repeat (eleven) moved them by up to 0.3%, or 2% in SbI3. A larger cell for the vibrations moved six crystals' entropies by up to 1.6%, and their lowest optical modes by up to 7%, but in 39 whose first cell had forces of over 0.04 eV/Å it moved the entropy by up to 6%, and in 17 of those a low mode by 10 to 58%. ", "For a random 30 early molecules of over 35 atoms, a longer search of the gas's shapes, from another seed, gained at most 0.6 kJ/mol (0.3% of the static energy). "], "spin": {"net_unpaired_electrons": "0", "about": "No other spin of the crystal's own molecule was calculated. The monomer's spin was chosen separately."}, "sublimation": [{"change": "Li2(C11H26N3)2, crystal → Li2(C11H26N3)2, gas", "static_energy_kJ_per_mol": {"rev-vdW-DF2": 135.9, "r²SCAN-D4": 118.1, "r²SCAN+rVV10": 141.0, "PBE0-D4": 107.2, "range": "33.8 kJ/mol, 27% of their mean size"}, "enthalpy_at_298_K_kJ_per_mol_guessed_as_2RT_less": {"rev-vdW-DF2": 131.0, "r²SCAN-D4": 113.1, "r²SCAN+rVV10": 136.0, "PBE0-D4": 102.2, "range": "33.8 kJ/mol, 28% of their mean size"}}, {"change": "1/2 Li2(C11H26N3)2, crystal → LiC11H26N3 (the monomer), gas", "static_energy_kJ_per_mol": {"rev-vdW-DF2": 137.1, "r²SCAN-D4": 132.9, "r²SCAN+rVV10": 146.6, "PBE0-D4": 124.5, "range": "22.1 kJ/mol, 16% of their mean size"}, "enthalpy_at_298_K_kJ_per_mol_guessed_as_2RT_less": {"rev-vdW-DF2": 132.1, "r²SCAN-D4": 128.0, "r²SCAN+rVV10": 141.6, "PBE0-D4": 119.5, "range": "22.1 kJ/mol, 17% of their mean size"}}], "parts_of_the_first_static_energy_kJ_per_mol": {"parting_the_rigid_molecules_in_rev-vdW-DF2": 140.2, "their_relaxing_in_the_gas_in_rev-vdW-DF2": -4.3, "the_D4_term_of_r²SCAN-D4": 83.6, "the_D4_term_of_PBE0-D4": 123.6}, "in_rev-vdW-DF2": {"mean_bonds_Å": {"measured": {"Li to Li (bridged, and perhaps no bond)": 2.449, "Li–N": 2.07}, "relaxed_crystal": {"Li to Li (bridged, and perhaps no bond)": 2.444, "Li–N": 2.073}, "gas": {"Li to Li (bridged, and perhaps no bond)": 2.414, "Li–N": 2.066}}, "crystal": {"density_g_per_cm3": 1.031, "short_contacts_between_molecules_Å": {"H···H": 2.11, "C···H": 2.73, "C···C": 3.48}, "space_group": "P2_1/c", "hall_symbol": "-P 2ybc", "cell_Å_and_degrees": [15.21, 9.485, 20.038, 90.0, 112.504, 90.0], "fractional_sites": "N 0.2761 0.1711 0.8968; N 0.3364 0.7971 0.6078; N 0.2840 0.8215 0.7988; N 0.1977 0.0699 0.6722; N 0.1236 0.9653 0.8137; N 0.1350 0.8023 0.5984; C 0.3564 0.0897 0.9466; C 0.2997 0.3215 0.9054; C 0.3668 0.9358 0.5925; C 0.4156 0.6978 0.6235; C 0.4256 0.7182 0.9026; C 0.4447 0.8575 0.8043; C 0.3727 0.6149 0.7792; C 0.2388 0.2851 0.6140; C 0.3364 0.2126 0.7393; C 0.1731 0.3137 0.7094; C 0.1892 0.1452 0.9107; C 0.2542 0.7457 0.5456; C 0.2207 0.7454 0.8246; C 0.1064 0.0599 0.6129; C 0.3781 0.7541 0.8210; C 0.2342 0.2155 0.6825; C 0.0321 0.0307 0.7711; C 0.0962 0.6612 0.5986; C 0.1509 0.9960 0.8908; C 0.1619 0.8215 0.5358; C 0.1219 0.8124 0.7998; C 0.0661 0.9101 0.6004; Li 0.2328 0.0189 0.7819; Li 0.2528 0.8714 0.6886; H 0.3428 0.9763 0.9373; H 0.3705 0.1148 0.0042; H 0.4209 0.1148 0.9365; H 0.3632 0.3417 0.8929; H 0.3151 0.3584 0.9615; H 0.2403 0.3843 0.8681; H 0.4290 0.9713 0.6394; H 0.3096 0.0133 0.5831; H 0.3872 0.9324 0.5447; H 0.3943 0.5922 0.6346; H 0.4764 0.7330 0.6714; H 0.4390 0.6893 0.5773; H 0.4979 0.6757 0.9155; H 0.3852 0.6381 0.9189; H 0.4323 0.8129 0.9360; H 0.4173 0.8851 0.7464; H 0.5165 0.8128 0.8186; H 0.4505 0.9558 0.8351; H 0.3326 0.5344 0.7954; H 0.4438 0.5709 0.7889; H 0.3359 0.6328 0.7206; H 0.1673 0.3011 0.5717; H 0.2805 0.2202 0.5910; H 0.2734 0.3895 0.6272; H 0.3810 0.1438 0.7208; H 0.3398 0.1726 0.7920; H 0.3678 0.3191 0.7489; H 0.0997 0.3203 0.6687; H 0.2016 0.4220 0.7198; H 0.1695 0.2720 0.7597; H 0.1355 0.2233 0.8793; H 0.2022 0.1642 0.9686; H 0.2471 0.6317 0.5534; H 0.2676 0.7570 0.4949; H 0.2487 0.7363 0.8850; H 0.2070 0.6327 0.8060; H 0.0481 0.1255 0.6189; H 0.1080 0.0982 0.5604; H 0.0162 0.0175 0.7131; H 0.0355 0.1445 0.7818; H 0.9727 0.9854 0.7834; H 0.1475 0.5795 0.5987; H 0.0813 0.6470 0.6477; H 0.0289 0.6438 0.5506; H 0.2057 0.9195 0.9216; H 0.0896 0.9801 0.9076; H 0.1697 0.9352 0.5286; H 0.1044 0.7835 0.4852; H 0.0863 0.7990 0.7408; H 0.0779 0.7564 0.8250; H 0.0443 0.8798 0.6449; H 0.0007 0.9072 0.5498"}, "gas": {"Li2(C11H26N3)2": {"search": "The learned potential OrbMol-v2 relaxed 40 shaken starts, with any groups turned, and no other isomer tried. DFT relaxed the shape that it has in the crystal's start, and the potential's lowest. They ended within 0.3 kJ/mol.", "ligand_atoms_at_bonding_distance": "Li has 3 N (×2)", "dipole_D": 0.57, "structure_Å": "N 2.211 -2.373 -1.726; N -2.558 0.602 2.568; N 1.357 0.256 0.942; N -1.334 -0.139 -0.997; N 2.140 0.625 -1.841; N -1.546 2.411 0.398; C 2.849 -2.758 -0.465; C 1.817 -3.575 -2.462; C -3.462 -0.373 1.954; C -2.452 0.334 4.003; C 2.858 -0.644 2.796; C 0.498 -1.365 2.539; C 1.028 0.963 3.318; C -3.295 -1.593 -1.732; C -1.264 -2.549 -0.678; C -1.156 -1.617 -3.007; C 3.109 -1.556 -2.553; C -3.027 1.977 2.353; C 2.402 1.196 0.596; C -1.974 0.991 -1.636; C 1.451 -0.174 2.350; C -1.763 -1.419 -1.592; C 1.727 1.171 -3.135; C -0.798 3.574 0.879; C 3.367 -0.171 -1.970; C -2.926 2.425 0.899; C 2.293 1.703 -0.843; C -1.502 2.335 -1.077; Li 0.732 -0.506 -0.816; Li -0.724 0.546 0.797; H 3.044 -1.869 0.146; H 3.799 -3.314 -0.636; H 2.166 -3.407 0.103; H 1.104 -4.160 -1.863; H 2.692 -4.223 -2.694; H 1.329 -3.298 -3.406; H -3.105 -1.389 2.177; H -3.460 -0.255 0.864; H -4.501 -0.274 2.342; H -1.768 1.055 4.473; H -2.051 -0.678 4.163; H -3.440 0.403 4.510; H 2.821 -1.034 3.827; H 3.591 0.176 2.783; H 3.233 -1.451 2.147; H -0.538 -1.108 2.258; H 0.478 -1.701 3.589; H 0.815 -2.209 1.907; H 1.706 1.827 3.226; H 1.047 0.638 4.373; H 0.009 1.304 3.079; H -3.729 -0.879 -2.449; H -3.802 -1.458 -0.764; H -3.533 -2.606 -2.096; H -1.731 -2.468 0.317; H -0.170 -2.510 -0.538; H -1.504 -3.541 -1.096; H -1.512 -0.836 -3.697; H -1.429 -2.594 -3.443; H -0.057 -1.554 -2.960; H 2.650 -1.467 -3.551; H 4.090 -2.068 -2.698; H -2.421 2.638 2.995; H -4.085 2.092 2.687; H 3.433 0.781 0.729; H 2.419 2.129 1.222; H -1.793 1.069 -2.742; H -3.091 0.969 -1.561; H 0.764 1.692 -3.029; H 1.586 0.364 -3.867; H 2.478 1.885 -3.541; H -0.808 3.611 1.977; H 0.251 3.499 0.561; H -1.223 4.527 0.492; H 3.821 -0.265 -0.973; H 4.114 0.353 -2.609; H -3.528 1.760 0.262; H -3.372 3.441 0.805; H 1.401 2.341 -0.937; H 3.175 2.341 -1.084; H -0.453 2.500 -1.365; H -2.099 3.160 -1.531"}, "LiC11H26N3 (the monomer)": {"search": "The learned potential OrbMol-v2 relaxed 32 shaken starts, with its groups turned and its ligands swung about the metal. DFT relaxed the shape that it has in the crystal's start, and the potential's lowest. They ended within 0.3 kJ/mol.", "net_unpaired_electrons": 0, "ligand_atoms_at_bonding_distance": "Li has 3 N", "dipole_D": 6.1, "structure_Å": "N 1.758 -0.643 1.358; N -0.669 0.874 -0.722; N -1.121 -1.297 1.007; C 2.516 -0.487 0.106; C 2.626 -0.350 2.504; C 0.329 1.427 -2.948; C 0.558 2.928 -0.965; C -1.652 2.715 -2.095; C 1.203 -2.009 1.466; C -1.440 -0.219 -1.241; C -0.380 1.940 -1.672; C -1.833 -1.817 2.174; C -0.037 -2.202 0.594; C -2.075 -1.008 -0.093; Li -0.028 0.453 0.951; H 1.850 -0.616 -0.757; H 3.355 -1.214 0.050; H 2.928 0.531 0.053; H 3.015 0.675 2.419; H 3.492 -1.044 2.561; H 2.054 -0.432 3.439; H 0.598 2.254 -3.627; H -0.316 0.732 -3.510; H 1.254 0.888 -2.679; H 0.080 3.300 -0.043; H 0.802 3.795 -1.601; H 1.503 2.428 -0.690; H -2.374 2.053 -2.598; H -1.419 3.538 -2.792; H -2.140 3.135 -1.201; H 0.943 -2.180 2.523; H 1.972 -2.767 1.198; H -0.856 -0.941 -1.885; H -2.296 0.074 -1.897; H -2.583 -1.083 2.503; H -1.140 -1.994 3.009; H -2.355 -2.773 1.950; H 0.205 -1.988 -0.458; H -0.353 -3.267 0.639; H -2.872 -0.390 0.352; H -2.533 -1.953 -0.467"}}}, "run_times": ["r²SCAN single point on a molecule, to choose its spin, in VASP (82 atoms): 65 s on 32 vCPUs (AMD EPYC).", "rev-vdW-DF2 relaxation of a crystal and its cell in VASP (328 atoms): 2,769 s on 32 vCPUs (AMD EPYC).", "single points on a crystal, up to r²SCAN+rVV10, in VASP (328 atoms): 1,657 s on 32 vCPUs (AMD EPYC).", "single points on a crystal, up to PBE0, in VASP (328 atoms): 3,548 s on 32 vCPUs (AMD EPYC).", "rev-vdW-DF2 single point on a molecule in its crystal's shape, in VASP (82 atoms): 308 s on 32 vCPUs (AMD EPYC).", "a search of a molecule's shapes, with the learned potential OrbMol-v2, 3 runs (41 to 82 atoms): 102 to 460 s each on 8 vCPUs (AMD EPYC, Intel Xeon).", "rev-vdW-DF2 relaxation of a molecule in VASP, 2 runs (82 atoms): 496 to 587 s each on 32 vCPUs (AMD EPYC).", "single points on a molecule, up to r²SCAN+rVV10, in VASP (82 atoms): 917 s on 32 vCPUs (AMD EPYC).", "single points on a molecule, up to PBE0, in VASP (82 atoms): 295 s on 32 vCPUs (AMD EPYC).", "r²SCAN single point on a molecule, to choose its spin, in VASP (41 atoms): 87 s on 16 vCPUs (AMD EPYC).", "rev-vdW-DF2 relaxation of a molecule in VASP, 2 runs (41 atoms): 415 to 665 s each on 16 vCPUs (Intel Xeon).", "single points on a molecule, up to r²SCAN+rVV10, in VASP (41 atoms): 381 s on 16 vCPUs (AMD EPYC).", "single points on a molecule, up to PBE0, in VASP (41 atoms): 151 s on 16 vCPUs (AMD EPYC)."]}